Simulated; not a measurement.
{"formula": "NbNi2Ir", "space_group": "Pmmn", "property": "plasma frequency and Fermi velocity", "method": {"name": "r²SCAN", "program": "The DFT code and BoltzTraP2 26.3.1", "known_error": "In our tests on 28 metals, its plasma frequencies missed the measured ones by 13% in the median and were mostly too high, most of all in the magnets Fe and FeSn, at 1.7 and 2.6 times the measured."}, "notes": ["BoltzTraP2 interpolated the bands from 2178 irreducible k-points. The sums over the Fermi surface are at 300 K, without spin–orbit coupling. The plasma frequency is Drude's, unscreened. All electrons are taken to have one mean free path λ, which isn't calculated. Correlations that make electrons heavier are left out."], "caution": "The crystal's structure or ground state is in some doubt; see the notes after the results.", "values": {"plasma_frequency_eV": 2.41, "rms_fermi_velocity_1e5_m_per_s": 2.73, "resistivity_times_mean_free_path_1e-16_ohm_m2": 26.2, "lowest_plasma_frequency_eV": 2.38, "highest_plasma_frequency_eV": 2.42, "resistivity_times_mean_free_path_along_best_axis_1e-16_ohm_m2": 26.0, "resistivity_times_mean_free_path_along_worst_axis_1e-16_ohm_m2": 26.6}, "structure": {"origin_choice": 2, "cell": {"a": 4.266, "b": 5.309, "c": 4.618}, "sites": [["Nb", "2a", 0.25, 0.25, 0.1593], ["Ni", "4e", 0.25, 0.0013, 0.6571], ["Ir", "2b", 0.25, 0.75, 0.1851]], "relaxed_in": "r²SCAN", "starting_structure": "a calculated one from the Alexandria database"}, "ground_state": {"method": "r²SCAN", "program": "dft", "energy_above_hull_meV_per_atom": 28, "magnetic_order": "none"}, "notes_on_the_results": {"notes": ["The plasma frequency is 2.42 eV along c, 2.41 along a and 2.38 along b, with a root mean square of 2.41. On their own k-mesh, these sums have 0.39 states per eV and atom at the Fermi level.", "The resistivity times λ is 26.0 × 10⁻¹⁶ Ω m² along b, 26.2 along a and 26.6 along c, with a harmonic mean of 26.2.", "The remaining notes are on the crystal's structure and ground state.", "The crystal lies 28 meV per atom above another structure of this formula, one from OQMD in space group Cmcm."]}, "run_times": {"this_property": ["r²SCAN single point with band energies (8 atoms, 420 k-points, bands at 128 k-points): 13 s on 4 vCPUs (AMD EPYC).", "r²SCAN single point with band energies, 7 runs (8 atoms, 420 k-points): from 10 s (bands at 330 k-points) to 18 s (bands at 784 k-points) on 16 vCPUs, summing to 97 s.", "BoltzTraP2, band interpolation and Boltzmann transport, 4 runs (8 atoms, 8 bands): from 3 s (128 irreducible k-points) to 25 s (2,178 irreducible k-points) on 4 vCPUs (Intel Xeon), summing to 39 s.", "Together these used 29 vCPU-minutes."]}}